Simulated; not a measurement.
{"formula": "KZnBP2O8", "space_group": "C2/c", "property": "relaxed structure and formation energy", "method": {"name": "r²SCAN", "program": "dft", "known_error": "On oxides and halides in our tests, it missed measured formation enthalpies by 0.07 eV per atom and volumes by 1% on average. Its competing phases and elements may have used any of our builds. Put on one zero, their energies agreed within 0.13 meV per atom in nine of ten, but about one magnetic run in fifty ended in another state."}, "notes": ["A learned potential took the relaxation's first steps, and DFT finished it. No distortion of lower symmetry was looked for, except any that an order of spins or orbitals brings, so the crystal may be unstable against one.", "The hull is built from a list of measured and predicted phases of these elements, in the same method. Most of those were relaxed by a learned potential and then loosely by DFT, which in a few left the potential's cell as it was.", "A label such as K1 counts that element's sites, in the structure's order.", "Our list of phases has no other structure of this formula, so none was compared.", "The gap in r²SCAN is typically 20 to 30% too narrow, by our tests."], "values": {"formation_energy_eV_per_atom": -2.408, "energy_above_hull_meV_per_atom": 0, "cohesive_energy_eV_per_atom": 5.33, "band_gap_eV": 5.56, "gap_is_direct": false, "least_direct_gap_eV": 5.57, "density_g_per_cm3": 2.99, "volume_Å3_per_atom": 13.03, "magnetic_order": "none", "dimensions_of_bonding": 3, "is_polar": false, "nearest_neighbours_Å": {"B–O": 1.45, "P–O": 1.51, "Zn–O": 1.92, "K–O": 2.76}, "neighbours": {"K1": "10 O (6 at 2.76 to 2.82 and 4 at 3.22 to 3.32 Å)", "K2": "8 O at 2.81 to 3.09 Å [2 more O at 3.35 Å]", "Zn": "4 O (2 at 1.92 and 2 at 1.95 Å) [ZnO₄ tetrahedron, angles 96 to 115°]", "B": "4 O (1 at 1.45, 1 at 1.46 and 2 at 1.47 Å)", "P1 and P2": "4 O at 1.51 to 1.56 Å", "O1": "1 P at 1.52 Å, 1 Zn at 1.95 Å (P–O–Zn 135°) and 2 K at 2.76 and 2.81 Å", "O2, O4 and O5": "1 B at 1.46 to 1.47 Å, 1 P at 1.55 to 1.56 Å (B–O–P 132 to 141°) and 1 K at 2.82 to 3.09 Å", "O3 and O7": "1 P at 1.52 to 1.53 Å, 1 Zn at 1.92 to 1.95 Å (P–O–Zn 119 to 124°) and 1 K at 2.81 to 2.82 Å", "O6": "1 P at 1.51 Å, 1 Zn at 1.92 Å (P–O–Zn 135°) and 1 K at 3.32 Å", "O8": "1 B at 1.45 Å, 1 P at 1.56 Å (B–O–P 130°) and 1 K at 3.22 Å"}, "shortest_distances_of_other_pairs_Å": {"K–P": 3.54, "K–Zn": 3.62, "Zn–Zn": 3.69}, "lowest_mixture_of_other_formulas": [{"formula": "KZnPO4", "space_group": "P6_3", "share_of_atoms": 0.538, "formation_energy_eV_per_atom": -2.317, "structure_is_from": "the Materials Project"}, {"formula": "BPO4", "space_group": "I-4", "share_of_atoms": 0.462, "formation_energy_eV_per_atom": -2.48, "structure_is_from": "the Materials Project"}], "energy_above_that_mixture_meV_per_atom": -15}, "measured": ["Measured at an unlisted temperature: a = 12.617 Å, b = 12.773 Å, c = 8.415 Å and β = 91.25° (Angew. Chem. Int. ed. 38, 3642, 1999; COD 1511198). The relaxed volume is the same. In the measured cell, the relaxed fractional coordinates put every atom within 0.06 Å of its measured place.", "Measured on KZnBP2O8 (monoclinic): density 2.991 g/cm³ (single crystal, calculated from X-ray cell).", "Measured: volume 13.04 Å³/atom (diffraction)."], "structure": {"cell": {"a": 12.571, "b": 12.775, "c": 8.442, "beta": 91.24}, "sites": [["K", "4e", 0, 0.0332, 0.25], ["K", "4e", 0, 0.4035, 0.25], ["Zn", "8f", 0.1251, 0.1885, 0.5627], ["B", "8f", 0.1841, 0.3903, 0.9256], ["P", "8f", 0.1298, 0.1802, 0.9394], ["P", "8f", 0.1913, 0.418, 0.5918], ["O", "8f", 0.0194, 0.135, 0.9631], ["O", "8f", 0.1246, 0.2987, 0.9819], ["O", "8f", 0.1356, 0.332, 0.4957], ["O", "8f", 0.1483, 0.4752, 0.0294], ["O", "8f", 0.1501, 0.4171, 0.7637], ["O", "8f", 0.1737, 0.1618, 0.7766], ["O", "8f", 0.1886, 0.0902, 0.4151], ["O", "8f", 0.2015, 0.1257, 0.0677]], "relaxed_in": "r²SCAN", "before_relaxation": {"source": "a measured one from the Crystallography Open Database", "space_group": "C2/c", "cell": {"a": 12.617, "b": 12.773, "c": 8.415, "beta": 91.25}, "sites": [["K", "4e", 0, 0.0306, 0.25], ["K", "4e", 0, 0.402, 0.25], ["Zn", "8f", 0.1248, 0.1886, 0.5616], ["B", "8f", 0.1846, 0.3905, 0.9257], ["P", "8f", 0.1286, 0.181, 0.9409], ["P", "8f", 0.1924, 0.4188, 0.5926], ["O", "8f", 0.0193, 0.1369, 0.9689], ["O", "8f", 0.1245, 0.2993, 0.9811], ["O", "8f", 0.1368, 0.3327, 0.4971], ["O", "8f", 0.1496, 0.4748, 0.0303], ["O", "8f", 0.1516, 0.4181, 0.7643], ["O", "8f", 0.1693, 0.161, 0.7774], ["O", "8f", 0.1885, 0.0896, 0.4144], ["O", "8f", 0.2017, 0.1272, 0.0681]]}}, "notes_on_the_results": {"notes": ["Through its 4 O, Zn shares corners with 4 P. Through its 4 O, B shares corners with 4 P. Through its 4 O, each P shares corners with 2 Zn and 2 B. That count leaves out K.", "The formation energy is relative to bcc K, hcp Zn, α-rhombohedral B, black P (measured enthalpies usually start from red P or else from white P, which lies higher) and O₂ molecules.", "The relaxed crystal is itself among the listed phases, one from the Materials Project, and the Materials Project or the COD lists a sample in its space group.", "No moments survive from a start with parallel spins.", "The band gap is indirect, from the zone-boundary point k = (0, 1, 0) to Γ. The least direct gap lies at Γ. Here k is in the reciprocal axes of the conventional cell."]}, "run_times": {"relaxation_and_ground_state": ["The learned potential PET-MAD, first guess at the structure, which DFT may not use (52 atoms): 19 s on 4 vCPUs (Intel Xeon).", "r²SCAN single point, 2 runs (52 atoms): 14 s (16 k-points, spin-polarised) and 21 s (54 k-points) on 16 vCPUs (AMD EPYC).", "r²SCAN relaxation (52 atoms, 16 k-points, 5 steps): 20 s on 16 vCPUs (AMD EPYC).", "r²SCAN single point with band energies, 2 runs (52 atoms, 16 k-points): 18 s (bands at 21 k-points) and 31 s (bands at 48 k-points) on 16 vCPUs (AMD EPYC).", "Together these used 29 vCPU-minutes."]}}